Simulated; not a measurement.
{"material": "amorphous Si₅₅Ca₂₇Al₁₈ oxynitride with 14% N", "family": "silicate glasses and oxynitrides", "design": {"base": "Si", "second": "Al", "second_percent": 18, "third": "Ca", "third_percent": 27, "fourth": null, "fourth_percent": 0, "nitrogen": 14}, "nominal_atomic_percent": {"Al": 7.11, "Ca": 10.66, "N": 8.47, "O": 52.04, "Si": 21.72}, "method": "One cell of this glass, which learned potentials quenched from the melt and DFT then relaxed. One cell's values scatter about the glass's. Springs kept the hot anions from pairing. So fast a quench leaves more disorder than a real glass has, and the composition may really crystallise or unmix. VASP then calculated the cells in r²SCAN+rVV10 at one k-point, without spin. A cell counts as relaxed if no force is over 0.15 eV/Å. A learned potential proposes how the ions follow a strain or a field, and directions in which it slides are pinned. That can leave one cell's modulus a fifth too high. The moduli are Voigt's averages, an upper bound. Neighbours are counted within 1.32 times the cation's usual distance to its three nearest anions, and their means are over the cations. The mean bond length averages each kind of bond's median. The formation energy is from the elements' crystals and molecules, whose runs had their own cutoff and k-meshes, with no correction. The electrons' responses are plain r²SCAN's. The spectrum is of independent electrons on a finer mesh, with the empty bands raised by HSE06's shift. Tauc's line is fitted where α is 30,000 to 200,000 per cm, and no gap is given where it ends well below the cells' lowest transitions. The index is at 633 nm, from ε∞ in a finite field, with that spectrum's dispersion.", "check_against_measurements": {"summary": "Against measurements on dense films and bulk glasses of oxides and oxynitrides, this method's mean error, and its root-mean-square error in a change, were: density 1% low and 5% (45 cases); Young's modulus 18% low and 21% (29 cases); index 1% high and 3% (34 cases); dielectric constant κ 3% low and 37% (76 cases); Tauc gap 13% low and 23% (31 cases, and 1 with no value). Over amorphous materials of all sorts, they were 1% high and 2% for 50 bond lengths, and 1% high and 13% for 53 coordination numbers. No formation energy or thermal conductivity was compared.", "properties": {"density": {"bar": "met", "least_change_taken_as_resolved": "12%"}, "Young's modulus": {"bar": "missed, with an error in a change of 21% (23% among films), against a bar of 11% and 64% for predicting no change", "least_change_taken_as_resolved": "26%"}, "refractive index": {"bar": "missed, with an error in a change of 4.1% among films, against a bar of 3.5% and 19% for predicting no change", "least_change_taken_as_resolved": "7%"}, "dielectric constant κ": {"bar": "missed, with an error in a change of 37% (45% among films), against a bar of 15% and 90% for predicting no change", "least_change_taken_as_resolved": "57%"}, "Tauc gap": {"bar": "missed, with an error in a change of 23%, against a bar of 9% and 39% for predicting no change", "least_change_taken_as_resolved": "26%"}, "mean bond length": {"bar": "missed, with an error in a change of 2.7% among films, against a bar of 2% and 22% for predicting no change", "least_change_taken_as_resolved": "4%"}, "mean coordination number": {"bar": "missed, with an error in a change of 13% (15% among films), against a bar of 10% and 69% for predicting no change", "least_change_taken_as_resolved": "17%"}}}, "atoms_in_the_cell": {"Al": 7, "Ca": 11, "N": 9, "O": 52, "Si": 22}, "density_g_per_cm3": 2.907, "youngs_modulus_gpa": 102.982, "mean_coordination": 4.75, "mean_bond_length_angstrom": 1.959, "formation_energy_ev_per_atom": -2.821, "static_dielectric_constant": 8.342, "refractive_index": 1.698, "tauc_gap_ev": 5.519, "bulk_modulus_gpa": 77.921, "shear_modulus_gpa": 40.236, "electronic_dielectric_constant": 2.832, "hse06_gap_between_levels_at_gamma_ev": 4.847, "failures": [], "structure_from_the_learned_potential": {"cubic_cell_side_angstrom": 10.829, "positions_angstrom": {"Al": [[1.823, 4.271, 0.031], [1.769, 4.344, 5.815], [1.157, 1.829, 10.664], [8.667, 8.999, 4.231], [6.969, 7.893, 1.643], [5.741, 6.95, 8.111], [6.618, 6.725, 5.289]], "Ca": [[3.645, 7.643, 0.414], [8.529, 0.555, 1.841], [3.412, 3.117, 2.416], [0.028, 2.57, 3.18], [3.647, 7.802, 5.887], [0.52, 10.536, 6.146], [10.26, 5.642, 1.813], [9.313, 0.41, 8.916], [5.882, 4.754, 0.166], [7.551, 3.349, 3.423], [4.552, 1.789, 6.074]], "N": [[0.43, 8.719, 1.865], [7.53, 5.1, 5.601], [6.047, 0.811, 1.805], [6.985, 2.162, 5.574], [1.714, 4.052, 3.979], [6.179, 7.914, 6.607], [5.581, 6.696, 1.44], [7.688, 10.102, 5.475], [1.571, 0.056, 0.249]], "O": [[0.712, 6.524, 8.341], [5.479, 4.326, 2.774], [1.378, 2.951, 1.249], [4.538, 10.547, 3.963], [2.481, 0.772, 5.259], [7.452, 9.568, 8.344], [5.443, 3.934, 6.603], [5.378, 8.15, 9.357], [9.423, 0.94, 6.613], [5.231, 6.586, 4.277], [9.459, 4.877, 3.775], [8.884, 1.399, 3.997], [8.728, 9.226, 2.477], [3.301, 5.958, 2.735], [10.461, 8.969, 4.551], [4.291, 6.155, 7.48], [9.171, 3.198, 1.626], [10.765, 4.514, 10.714], [6.738, 5.756, 8.941], [1.897, 6.08, 10.755], [2.694, 0.801, 2.621], [8.164, 7.26, 4.473], [10.737, 0.571, 2.248], [4.028, 9.829, 1.414], [2.106, 8.948, 6.988], [9.253, 5.555, 8.304], [5.642, 2.581, 10.435], [6.201, 8.992, 2.807], [2.175, 9.251, 3.949], [5.648, 10.714, 9.859], [0.597, 10.462, 8.406], [3.059, 3.689, 6.75], [2.403, 6.044, 5.403], [10.275, 2.045, 10.214], [4.385, 4.154, 9.021], [9.799, 9.868, 0.255], [3.312, 10.136, 8.944], [0.942, 6.811, 3.435], [0.396, 4.321, 6.864], [7.728, 3.483, 7.833], [1.816, 8.347, 9.693], [8.235, 4.08, 10.263], [8.597, 7.094, 1.477], [10.34, 7.363, 10.684], [5.371, 10.528, 7.181], [3.637, 4.025, 0.415], [2.184, 2.89, 9.64], [3.702, 1.458, 0.278], [7.791, 1.076, 10.565], [4.258, 1.708, 8.487], [7.256, 8.924, 0.196], [10.044, 6.419, 6.016]], "Si": [[4.216, 4.529, 7.486], [6.272, 1.2, 0.173], [9.625, 8.388, 1.117], [4.997, 5.901, 2.805], [2.911, 10.749, 3.995], [8.268, 1.001, 5.464], [0.765, 8.463, 3.486], [0.866, 7.024, 9.881], [3.928, 2.809, 9.968], [7.033, 3.635, 6.368], [0.307, 10.297, 1.184], [1.87, 9.484, 8.485], [6.739, 9.51, 6.768], [9.605, 3.376, 0.074], [8.959, 5.815, 4.964], [5.341, 10.287, 2.502], [6.531, 9.249, 9.681], [7.996, 4.742, 8.796], [10.557, 5.671, 7.381], [2.101, 5.683, 3.838], [4.585, 0.156, 8.574], [3.006, 0.26, 1.062]]}}, "structure_relaxed_by_dft": {"cubic_cell_side_angstrom": 10.801, "positions_angstrom": {"Al": [[1.817, 4.266, 0.03], [1.75, 4.304, 5.79], [1.169, 1.816, 10.618], [8.635, 8.974, 4.219], [7.002, 7.913, 1.699], [5.7, 6.944, 8.117], [6.603, 6.705, 5.297]], "Ca": [[3.623, 7.618, 0.481], [8.519, 0.528, 1.835], [3.415, 3.116, 2.404], [0.05, 2.528, 3.172], [3.633, 7.775, 5.858], [0.483, 10.528, 6.134], [10.254, 5.598, 1.816], [9.283, 0.404, 8.892], [5.881, 4.77, 0.19], [7.526, 3.31, 3.399], [4.512, 1.798, 6.039]], "N": [[0.434, 8.66, 1.828], [7.518, 5.085, 5.602], [6.043, 0.846, 1.828], [6.946, 2.144, 5.556], [1.721, 4.03, 3.951], [6.177, 7.895, 6.615], [5.595, 6.714, 1.475], [7.678, 10.069, 5.462], [1.588, 0.042, 0.236]], "O": [[0.746, 6.447, 8.299], [5.464, 4.317, 2.77], [1.38, 2.933, 1.237], [4.516, 10.568, 3.99], [2.415, 0.786, 5.245], [7.435, 9.552, 8.347], [5.403, 3.941, 6.539], [5.344, 8.148, 9.36], [9.375, 0.957, 6.616], [5.207, 6.554, 4.303], [9.429, 4.849, 3.755], [8.865, 1.377, 3.985], [8.669, 9.134, 2.45], [3.295, 5.972, 2.727], [10.427, 8.96, 4.516], [4.265, 6.153, 7.454], [9.161, 3.146, 1.625], [10.736, 4.493, 10.68], [6.713, 5.755, 8.934], [1.882, 6.071, 10.746], [2.684, 0.819, 2.615], [8.141, 7.235, 4.463], [10.727, 0.525, 2.255], [4.039, 9.825, 1.431], [2.101, 8.94, 6.932], [9.226, 5.52, 8.278], [5.639, 2.599, 10.42], [6.181, 8.997, 2.858], [2.178, 9.224, 3.904], [5.628, 10.707, 9.853], [0.58, 10.414, 8.387], [3.03, 3.662, 6.745], [2.384, 6.013, 5.406], [10.261, 2.024, 10.174], [4.393, 4.166, 8.993], [9.772, 9.846, 0.243], [3.299, 10.146, 8.887], [0.929, 6.787, 3.442], [0.354, 4.252, 6.815], [7.656, 3.465, 7.827], [1.85, 8.307, 9.629], [8.211, 4.063, 10.248], [8.594, 7.032, 1.431], [10.304, 7.366, 10.575], [5.384, 10.522, 7.168], [3.629, 4.046, 0.414], [2.186, 2.893, 9.601], [3.7, 1.481, 0.281], [7.784, 1.087, 10.545], [4.271, 1.736, 8.463], [7.234, 8.934, 0.232], [10.032, 6.397, 5.995]], "Si": [[4.194, 4.524, 7.456], [6.266, 1.221, 0.19], [9.61, 8.336, 1.061], [4.995, 5.9, 2.814], [2.882, 10.735, 3.988], [8.232, 0.991, 5.454], [0.758, 8.438, 3.46], [0.878, 6.998, 9.824], [3.928, 2.826, 9.94], [6.996, 3.617, 6.344], [0.326, 10.247, 1.161], [1.874, 9.46, 8.438], [6.735, 9.489, 6.761], [9.58, 3.345, 0.069], [8.937, 5.789, 4.949], [5.334, 10.296, 2.529], [6.508, 9.238, 9.684], [7.958, 4.726, 8.781], [10.529, 5.62, 7.351], [2.099, 5.664, 3.829], [4.585, 0.181, 8.549], [3.01, 0.278, 1.06]]}}, "run_times": ["melt and quench on the learned potential PET-MAD-S 1.6 (with VASP's single points, to correct its pressure), 6 runs (99 to 101 atoms): 5,405 to 6,268 s each on 4 vCPUs (AMD EPYC).", "r²SCAN+rVV10 relaxation in VASP, 6 runs (99 to 101 atoms): 251 to 1,041 s each on 16 vCPUs (AMD EPYC, Intel Xeon).", "r²SCAN response to a field in VASP, 4 runs (99 to 101 atoms): 789 to 1,593 s each on 16 vCPUs (AMD EPYC, Intel Xeon).", "r²SCAN+rVV10 force constants in VASP, 4 runs (99 to 101 atoms): 581 to 1,123 s each on 16 vCPUs (AMD EPYC).", "r²SCAN+rVV10 elastic constants in VASP, 6 runs (99 to 101 atoms): 703 to 1,160 s each on 16 vCPUs (AMD EPYC, Intel Xeon).", "HSE06 levels in VASP, 4 runs (99 to 101 atoms): 155 to 287 s each on 16 vCPUs (AMD EPYC, Intel Xeon).", "r²SCAN optical spectrum in VASP, 4 runs (99 to 101 atoms): 479 to 946 s each on 16 vCPUs (AMD EPYC, Intel Xeon)."]}